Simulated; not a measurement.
{"material": "amorphous SiO₂/largely crystalline HfO₂ with an oxide layer of 50% La and 50% Sr", "family": "dipole layers between amorphous silica and largely crystalline hafnia", "design": {"dopant": "La", "codopant": "Sr", "share": 50}, "added_cations_1e14_per_cm2": {"La": 3.63, "Sr": 3.63}, "method": "Learned potentials made this structure. NEP89 quenched the two films, and PET-MAD relaxed them, and then, with every mass set to 25 u, melted the middle of the stack at 5000 K, held it at 3200 K for 4.5 ps, cooled it to 1400 K in 9 ps and then to 100 K, and relaxed it. r²SCAN at 500 eV (PAW, Γ point, dipole correction) then relaxed it for up to 12 steps, towards 0.12 eV/Å. Atoms tagged 0 stayed where the potentials put them, and those tagged 2 moved as one body. The undoped stacks' and crystalline oxides' values were calculated beforehand in the DFT code, with the same PAW files. A threshold shift is the vacuum step of a blank, which is the same stack with a layer of HfO₂, less this stack's.", "check_against_measurements": "This method missed its check: for six elements, differences between mean shifts were 0.32 V off, where 0.25 was allowed and predicting no change gives 0.44. That supports a large change's direction, and not its size. The other quantities are unchecked. Measured with Sr alone, in other stacks: the most negative of five caps of unknown dose (Kirsch et al., Applied Physics Letters, 2008), whose shifts were 0.25 to 0.6 V in size (Sivasubramani et al., VLSI Symposium 2007).", "limits": "There is no silicon channel, gate metal or fixed charge, and the layer was put at the interface by hand. The potentials have no explicit long-range electrostatics. PET-MAD's energies favour large dipoles more than r²SCAN's do, so it probably exaggerates differences between layers. The slab's free faces can set its gap. The melt's height is fixed by an assumed volume for each oxide, which the added thickness mostly repeats.", "note": "This is one small glass. Its step scatters from glass to glass by 0.6 to 1.2 V, depending on the layer, so only the mean of many is a prediction. A state's shares are as the DFT code divides it among the atoms, and another division would give other shares.", "zero_of_the_shifts": "The blank only adds HfO₂ to HfO₂, which should shift nothing, yet its vacuum step lies 0.26 ± 0.05 V from that of the stack with no layer, for an unknown cause. So the zero of these shifts is unsure by about that much, and those from the blank were mostly more negative than the measured ones.", "threshold_shift_of_all_cells_V": {"mean": -0.976, "standard_error": 0.083, "cells": 127, "mean_from_the_stack_with_no_layer": -0.716}, "r2SCAN": {"vacuum_step_hafnia_less_silica_eV": 0.193, "slab_gap_eV": 3.796, "highest_filled_state_shares": {"O": 0.95, "Si": 0.0, "Hf": 0.05, "Sr": 0.0, "La": 0.0}, "lowest_empty_state_shares": {"O": 0.64, "Si": 0.13, "Hf": 0.05, "Sr": 0.15, "La": 0.03}, "threshold_shift_V": -1.868, "largest_force_left_eV_per_angstrom": 0.195, "dopants": {"La": {"effective_coordination_number": 5.07, "oxygen_bond_angstrom": 2.399, "share_of_its_oxygens_on_Si": 0.3, "share_of_its_oxygens_on_Hf": 0.8}, "Sr": {"effective_coordination_number": 5.55, "oxygen_bond_angstrom": 2.596, "share_of_its_oxygens_on_Si": 0.7, "share_of_its_oxygens_on_Hf": 0.4}}, "Si_O_Si_bridges": 41, "oxygens_on_one_Si": 14, "O_O_bonds": 0}, "structure_from_the_learned_potentials": {"cell_angstrom": [10.5, 10.5, 30.0], "elements": "O O O Si O O O Si Si Si O O O O Si O O O O O O O O O O Si Si O O O Si Si O Si O O Si O O O Si Si Si O Si O O Si O O O O O O O O Si O Si O O Si Si O Si O Si Si O Si O O O Hf O O Hf O O Hf O O O Hf O O Hf Hf Hf O O Hf Hf O O O Hf Hf O O O O O O O Hf O Hf Hf Hf O O O O O O O Hf O O Hf O O Hf O Hf O O O Hf Hf O Hf O O O O O O O O Hf Hf O O Sr O O O La Sr Sr La O O O La La O Sr O O", "tags": "100111011010110110000010100110101110001000001010011100100010110000110111221221111112122221112211212222122111121212221111221121111111212112222121111111111111111111", "positions_angstrom": [[6.184, 1.137, 11.712], [8.244, 7.063, 5.418], [1.873, 1.411, 7.237], [5.392, 2.074, 16.121], [4.95, 0.534, 16.216], [2.262, 6.3, 10.445], [1.326, 9.439, 7.506], [6.157, 5.346, 10.648], [9.738, 2.588, 9.907], [7.905, 9.722, 8.713], [8.329, 1.934, 10.471], [9.821, 8.393, 6.696], [4.893, 6.385, 10.748], [8.424, 0.626, 12.844], [4.308, 3.884, 6.626], [0.265, 2.393, 11.111], [5.538, 3.817, 10.447], [9.495, 9.501, 9.043], [7.973, 9.884, 5.502], [5.726, 4.216, 5.903], [7.394, 2.097, 5.77], [3.8, 10.243, 7.731], [7.011, 9.882, 14.98], [7.485, 3.846, 7.819], [7.203, 5.776, 9.484], [7.238, 3.66, 6.206], [0.405, 1.994, 6.986], [9.346, 5.097, 13.299], [7.527, 3.127, 12.811], [1.698, 5.361, 7.973], [6.042, 6.231, 15.254], [2.68, 9.256, 8.354], [6.913, 2.272, 15.713], [3.313, 9.672, 11.207], [3.078, 0.337, 12.253], [7.784, 0.582, 7.832], [1.443, 4.853, 6.442], [3.001, 4.612, 5.932], [4.815, 9.663, 10.627], [8.394, 4.509, 5.428], [8.338, 4.94, 8.677], [3.43, 1.327, 7.627], [1.965, 6.646, 8.912], [0.536, 7.417, 8.969], [6.213, 10.033, 11.282], [4.382, 4.26, 8.23], [9.383, 4.226, 9.73], [0.031, 8.687, 8.099], [7.431, 8.528, 7.675], [2.334, 9.631, 9.914], [6.923, 5.043, 14.533], [6.667, 9.219, 12.593], [0.649, 3.451, 6.35], [0.347, 5.81, 5.639], [7.25, 9.745, 10.129], [4.195, 2.248, 6.539], [9.213, 5.822, 5.954], [9.158, 5.789, 7.581], [7.811, 4.726, 13.199], [9.852, 1.128, 6.106], [3.096, 5.704, 12.736], [7.699, 1.788, 11.958], [8.248, 0.815, 6.278], [3.086, 7.684, 8.293], [8.273, 8.459, 6.259], [10.147, 2.132, 8.382], [3.486, 6.641, 11.487], [4.094, 3.442, 9.616], [3.798, 1.894, 9.099], [7.897, 9.71, 13.667], [3.246, 8.194, 11.982], [3.024, 3.719, 10.748], [9.253, 0.971, 22.306], [5.329, 9.808, 23.007], [2.17, 2.272, 16.96], [4.055, 2.665, 24.205], [5.528, 6.129, 22.695], [2.958, 2.003, 19.843], [9.58, 7.821, 21.861], [1.346, 5.81, 19.064], [3.187, 6.818, 18.521], [7.05, 7.08, 16.148], [4.252, 8.499, 16.469], [2.949, 7.691, 23.951], [10.155, 5.892, 20.411], [1.161, 4.341, 22.512], [5.422, 2.595, 22.664], [7.883, 0.929, 23.843], [0.491, 6.338, 22.494], [7.781, 5.41, 19.45], [2.204, 4.765, 15.208], [7.198, 0.827, 20.004], [2.709, 4.344, 23.814], [3.51, 9.646, 24.4], [9.016, 3.834, 22.042], [7.265, 6.936, 21.658], [0.09, 2.54, 22.771], [4.121, 0.439, 20.017], [6.128, 8.077, 23.496], [6.977, 5.916, 24.192], [3.915, 4.248, 22.169], [6.443, 4.314, 22.288], [2.059, 7.711, 15.247], [8.843, 9.45, 23.805], [1.254, 8.286, 23.042], [1.16, 0.721, 16.234], [2.199, 0.012, 14.767], [9.8, 9.827, 18.724], [3.329, 3.836, 16.534], [8.104, 7.55, 23.366], [10.182, 1.414, 15.231], [9.251, 2.598, 24.324], [5.526, 2.161, 20.568], [1.578, 2.674, 24.377], [1.679, 6.1, 24.256], [1.233, 0.682, 22.836], [3.14, 9.403, 19.044], [2.443, 8.238, 17.287], [4.692, 5.502, 15.99], [5.048, 6.269, 20.513], [10.34, 9.779, 22.243], [3.982, 7.718, 22.293], [0.406, 9.778, 20.346], [9.129, 4.03, 20.042], [6.266, 10.486, 24.582], [8.507, 7.166, 20.099], [8.224, 9.611, 20.291], [2.633, 4.293, 18.529], [0.115, 1.215, 18.112], [3.731, 7.731, 20.292], [1.322, 2.573, 18.976], [8.877, 8.048, 18.283], [8.015, 4.242, 23.69], [0.854, 6.857, 17.544], [6.546, 0.867, 22.278], [10.491, 4.142, 18.459], [1.988, 6.742, 20.81], [6.776, 2.681, 24.173], [9.407, 5.974, 23.702], [3.932, 0.869, 22.329], [4.134, 5.957, 24.214], [3.263, 6.329, 14.665], [2.808, 1.065, 23.975], [0.242, 2.659, 20.639], [5.143, 7.114, 14.178], [4.312, 2.693, 12.599], [0.732, 9.438, 17.157], [5.707, 0.326, 18.82], [9.264, 8.919, 13.846], [4.889, 4.166, 19.689], [9.698, 7.284, 15.729], [0.44, 0.345, 12.984], [6.485, 9.244, 17.162], [6.964, 5.468, 12.016], [8.044, 2.511, 19.338], [8.166, 0.314, 17.948], [8.739, 2.347, 16.887], [4.299, 9.627, 14.488], [5.078, 9.393, 20.932], [0.805, 4.62, 11.852], [4.325, 2.763, 15.033], [5.026, 3.012, 17.455]]}, "structure_after_r2SCAN": {"cell_angstrom": [10.5, 10.5, 30.0], "elements": "O O O Si O O O Si Si Si O O O O Si O O O O O O O O O O Si Si O O O Si Si O Si O O Si O O O Si Si Si O Si O O Si O O O O O O O O Si O Si O O Si Si O Si O Si Si O Si O O O Hf O O Hf O O Hf O O O Hf O O Hf Hf Hf O O Hf Hf O O O Hf Hf O O O O O O O Hf O Hf Hf Hf O O O O O O O Hf O O Hf O O Hf O Hf O O O Hf Hf O Hf O O O O O O O O Hf Hf O O Sr O O O La Sr Sr La O O O La La O Sr O O", "tags": "100111011010110110000010100110101110001000001010011100100010110000110111221221111112122221112211212222122111121212221111221121111111212112222121111111111111111111", "positions_angstrom": [[6.23, 0.983, 11.704], [8.244, 7.063, 5.418], [1.873, 1.411, 7.237], [5.565, 1.83, 15.907], [5.361, 0.238, 15.767], [2.265, 6.255, 10.425], [1.326, 9.439, 7.506], [6.172, 5.31, 10.658], [9.734, 2.572, 9.907], [7.905, 9.722, 8.713], [8.359, 1.861, 10.476], [9.821, 8.393, 6.696], [4.883, 6.313, 10.823], [8.496, 0.596, 12.88], [4.308, 3.884, 6.626], [0.288, 2.39, 11.085], [5.572, 3.781, 10.414], [9.495, 9.501, 9.043], [7.973, 9.884, 5.502], [5.726, 4.216, 5.903], [7.394, 2.097, 5.77], [3.8, 10.243, 7.731], [7.865, 9.405, 15.148], [7.485, 3.846, 7.819], [7.19, 5.774, 9.471], [7.238, 3.66, 6.206], [0.405, 1.994, 6.986], [9.29, 4.883, 13.36], [7.403, 3.033, 12.74], [1.698, 5.361, 7.973], [5.927, 5.984, 15.311], [2.68, 9.256, 8.354], [7.068, 2.23, 15.576], [3.365, 9.565, 11.231], [3.148, 0.255, 12.249], [7.784, 0.582, 7.832], [1.443, 4.853, 6.442], [3.001, 4.612, 5.932], [4.897, 9.435, 10.761], [8.394, 4.509, 5.428], [8.338, 4.94, 8.677], [3.43, 1.327, 7.627], [1.965, 6.646, 8.912], [0.536, 7.417, 8.969], [6.302, 9.868, 11.368], [4.382, 4.26, 8.23], [9.358, 4.205, 9.731], [0.031, 8.687, 8.099], [7.431, 8.528, 7.675], [2.403, 9.617, 9.925], [6.783, 4.875, 14.475], [6.826, 9.144, 12.711], [0.649, 3.451, 6.35], [0.347, 5.81, 5.639], [7.278, 9.639, 10.143], [4.195, 2.248, 6.539], [9.213, 5.822, 5.954], [9.158, 5.789, 7.581], [7.746, 4.589, 13.203], [9.852, 1.128, 6.106], [2.993, 5.611, 12.74], [7.715, 1.682, 11.962], [8.248, 0.815, 6.278], [3.086, 7.684, 8.293], [8.273, 8.459, 6.259], [10.147, 2.132, 8.382], [3.447, 6.547, 11.52], [4.112, 3.438, 9.619], [3.798, 1.894, 9.099], [8.238, 9.55, 13.602], [3.186, 8.103, 12.002], [3.054, 3.704, 10.758], [9.348, 0.598, 22.309], [5.424, 9.434, 23.01], [2.277, 1.811, 16.948], [4.15, 2.292, 24.208], [5.624, 5.755, 22.697], [3.031, 1.687, 19.832], [9.667, 7.464, 21.856], [1.404, 5.465, 19.052], [3.222, 6.494, 18.507], [6.911, 6.8, 16.241], [4.171, 8.489, 16.602], [3.044, 7.317, 23.954], [10.24, 5.541, 20.418], [1.256, 3.968, 22.514], [5.518, 2.222, 22.667], [7.978, 0.555, 23.846], [0.586, 5.964, 22.497], [7.904, 5.092, 19.411], [2.19, 4.31, 15.163], [7.191, 0.516, 19.942], [2.804, 3.971, 23.817], [3.605, 9.272, 24.402], [9.119, 3.47, 22.052], [7.364, 6.561, 21.648], [0.185, 2.166, 22.774], [4.134, 0.081, 20.072], [6.223, 7.703, 23.499], [7.072, 5.542, 24.195], [4.01, 3.875, 22.172], [6.538, 3.94, 22.29], [2.092, 7.41, 15.345], [8.938, 9.076, 23.808], [1.349, 7.912, 23.044], [1.076, 0.426, 16.207], [2.05, -0.274, 14.682], [9.776, 9.557, 18.766], [3.368, 3.412, 16.499], [8.199, 7.176, 23.369], [10.198, 1.316, 15.243], [9.346, 2.225, 24.327], [5.564, 1.78, 20.574], [1.673, 2.301, 24.38], [1.774, 5.726, 24.258], [1.328, 0.309, 22.839], [3.076, 9.062, 19.167], [2.434, 7.992, 17.427], [4.622, 5.184, 16.03], [5.131, 5.89, 20.485], [10.435, 9.405, 22.246], [4.077, 7.345, 22.296], [0.444, 9.419, 20.327], [9.215, 3.697, 20.074], [6.361, 10.112, 24.585], [8.586, 6.827, 20.09], [8.27, 9.347, 20.31], [2.699, 3.935, 18.444], [0.123, 0.912, 18.096], [3.812, 7.352, 20.312], [1.387, 2.226, 18.957], [8.85, 7.805, 18.274], [8.11, 3.868, 23.693], [0.82, 6.599, 17.645], [6.641, 0.494, 22.281], [10.561, 3.787, 18.45], [2.089, 6.332, 20.813], [6.871, 2.307, 24.176], [9.502, 5.601, 23.705], [4.027, 0.496, 22.332], [4.229, 5.583, 24.216], [3.157, 5.957, 14.726], [2.903, 0.691, 23.978], [0.332, 2.309, 20.621], [4.988, 6.887, 14.279], [4.348, 2.501, 12.535], [0.663, 9.134, 17.12], [5.651, -0.029, 18.783], [9.638, 8.841, 13.334], [4.924, 3.783, 19.683], [9.712, 7.385, 15.8], [0.531, 0.363, 12.862], [6.548, 9.013, 17.081], [7.025, 5.421, 11.994], [8.02, 2.266, 19.386], [8.144, 0.102, 18.017], [8.771, 2.173, 16.942], [4.067, 9.298, 14.485], [5.145, 9.022, 20.917], [0.743, 4.587, 11.921], [4.404, 2.484, 14.912], [5.098, 2.583, 17.322]]}, "run_times": ["melt and quench of 2 cells with the learned potential PET-MAD, 64 runs (162 atoms): 2,197 to 5,242 s each on 4 vCPUs (AMD EPYC, Intel Xeon).", "r²SCAN relaxation, 128 runs (162 atoms): 117 to 1,333 s each on 16 vCPUs (AMD EPYC, Intel Xeon).", "HSE06 single point, 4 runs (162 atoms): 443 to 691 s each on 16 vCPUs (AMD EPYC)."]}